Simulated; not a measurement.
{"formula": "ZrV", "space_group": "P4/nmm", "property": "plasma frequency and Fermi velocity", "method": {"name": "r²SCAN", "program": "The DFT code and BoltzTraP2 26.3.1", "known_error": "In our tests on 28 metals, its plasma frequencies missed the measured ones by 13% in the median and were mostly too high, most of all in the magnets Fe and FeSn, at 1.7 and 2.6 times the measured."}, "notes": ["BoltzTraP2 interpolated the bands from 252 irreducible k-points. The sums over the Fermi surface are at 300 K, without spin–orbit coupling. The plasma frequency is Drude's, unscreened. All electrons are taken to have one mean free path λ, which isn't calculated. Correlations that make electrons heavier are left out.", "These are the figures of the magnetic order that is given, and can change much with that order.", "The remaining notes are on the crystal's structure and ground state.", "r²SCAN can give a metal moments that are too large, or that the real one lacks, and can choose the wrong order.", "r²SCAN's large moments on V made several metals' volumes over 5% too large in our tests."], "values": {"plasma_frequency_eV": 3.3, "rms_fermi_velocity_1e5_m_per_s": 2.91, "resistivity_times_mean_free_path_1e-16_ohm_m2": 15.0, "lowest_plasma_frequency_eV": 3.06, "highest_plasma_frequency_eV": 3.72, "resistivity_times_mean_free_path_along_best_axis_1e-16_ohm_m2": 11.9, "resistivity_times_mean_free_path_along_worst_axis_1e-16_ohm_m2": 17.2}, "structure": {"origin_choice": 2, "cell": {"a": 3.341, "c": 6.873}, "sites": [["Zr", "2c", 0.25, 0.25, 0.1541], ["V", "2c", 0.25, 0.25, 0.5894]], "relaxed_in": "r²SCAN", "starting_structure": "a calculated one from the Open Quantum Materials Database"}, "ground_state": {"method": "r²SCAN", "program": "dft", "energy_above_hull_meV_per_atom": 70, "magnetic_order": "antiferromagnetic"}, "notes_on_the_results": {"notes": ["The plasma frequency is 3.06 eV in the ab plane and 3.72 along c, with a root mean square of 3.30. On their own k-mesh, these sums have 0.94 states per eV and atom at the Fermi level.", "The resistivity times λ is 17.2 × 10⁻¹⁶ Ω m² in the ab plane and 11.9 along c, with a harmonic mean of 15.0."]}, "run_times": {"this_property": ["r²SCAN single point with band energies, 3 runs (4 atoms, 2,700 k-points, spin-polarised): from 15 s (bands at 105 k-points) to 17 s (bands at 320 k-points) on 16 vCPUs (AMD EPYC), summing to 48 s.", "BoltzTraP2, band interpolation and Boltzmann transport, 2 runs (4 atoms): 6 s (10 bands, 105 irreducible k-points) and 8 s (12 bands, 252 irreducible k-points) on 4 vCPUs (Intel Xeon).", "Together these used 14 vCPU-minutes."]}}